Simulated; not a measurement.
{"formula": "V2Se3", "space_group": "P2_1/m", "property": "vacancy", "of": {"defect": "V vacancy", "site": ["V", "2e", 0.1126, 0.25, 0.143], "charge": 0}, "method": {"name": "r²SCAN supercell, relaxed in a fixed cell", "program": "dft", "known_error": "In 25 pure metals the vacancy's energy was 0.3 eV from the measured one on average and up to 1.1 eV off; no alloy or metallic compound was checked, and of magnetic compounds only two oxides, whose O vacancies were 0.3 and 0.9 eV too high."}, "notes": ["It is in a ferrimagnetic supercell of 60 atoms that repeats every 9.7 Å.", "In the compound the chemical potential of V is at most its element's, and wherever it is lower, the vacancy costs less by as much.", "An element's sites are numbered in the order in which the structure lists them.", "The remaining notes are on the crystal's structure and ground state.", "r²SCAN can give a metal moments that are too large, or that the real one lacks, and can choose the wrong order.", "r²SCAN's large moments on V made several metals' volumes over 5% too large in our tests."], "caution": "Some of these results are doubtful; see the notes after them.", "structure": {"cell": {"a": 6.329, "b": 3.648, "c": 8.92, "beta": 103.43}, "sites": [["V", "2e", 0.1126, 0.25, 0.143], ["V", "2e", 0.2931, 0.25, 0.5048], ["Se", "2e", 0.5211, 0.25, 0.3183], ["Se", "2e", 0.7433, 0.25, -0.002], ["Se", "2e", 0.9645, 0.25, 0.6541]], "relaxed_in": "r²SCAN", "starting_structure": "a calculated one from the Open Quantum Materials Database"}, "values": {"formation_energy_with_its_atom_put_in_its_element_eV": 3.02, "the_same_with_no_atom_moved_eV": 3.38, "element_as": "bcc V (space group Im-3m)", "change_of_net_moment_muB": 4.2}, "ground_state": {"method": "r²SCAN", "program": "dft", "energy_above_hull_meV_per_atom": 12, "magnetic_order": "ferrimagnetic", "kind_of_order_is_decided_in_this_method": false}, "notes_on_the_results": {"notes": ["Of the sites that DFT relaxed, the cheapest is V1.", "Relaxing moves the nearest atoms: 6 Se by between 0.16 Å inwards and 0.07 Å outwards.", "The defect shifts the Fermi level of so small a cell, so the energy can lie 0.5 eV above a lone defect's.", "A learned potential (PET-OMat) gave DFT its first guesses, and found no other low minimum by pushing the atoms around this vacancy. Also relaxed: V2, 0.05 eV higher (its largest move is V's 0.13 Å).", "The remaining notes are on the crystal's structure and ground state.", "Another structure of this formula, one built by analogy in space group P-1, lies 8 meV per atom below the crystal.", "Its opposed V moments are equal, as in an antiferromagnet, and it counts as ferrimagnetic only because no symmetry relates their sites.", "The ground state's bands, in r²SCAN, touch or overlap only slightly, and that functional can close a real gap."]}, "run_times": {"this_property": ["The learned potential PET-OMat, relaxations of a supercell with a vacancy (59 atoms, 2 defect positions): 71 s on 16 vCPUs (AMD EPYC).", "r²SCAN relaxation in a fixed cell, 3 runs (16 k-points, spin-polarised, 5 steps): from 1.8 min (59 atoms) to 2.0 min (60 atoms) on 16 vCPUs (AMD EPYC), summing to 5.8 min.", "r²SCAN single point, 5 runs (spin-polarised): from 36 s (10 atoms, 720 k-points) to 5.9 min (59 atoms, 120 k-points) on 16 vCPUs (AMD EPYC), summing to 15 min.", "r²SCAN single point (10 atoms, 96 k-points, spin-polarised): 19 s on 4 vCPUs (AMD EPYC).", "Together these used 5.8 vCPU-hours.", "Its runs, timed or not, include those on the perfect crystal, but not any shared ones behind its element's energy."]}}